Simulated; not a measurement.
{"material": "amorphous Ge₈P₇Se₅₄S₃₁", "nominal_atomic_percent": {"Ge": 8.0, "P": 7.0, "S": 31.0, "Se": 54.0}, "how_its_cells_were_made": "A learned potential (a NEP) cooled 6 melts of about 100 atoms (starting temperature 1200 K) at 0.7 K/ps, under 0.3 GPa, and another, PET-MAD, annealed them. VASP, in r²SCAN+rVV10 without spin, then relaxed each glass's atoms and volume at 0 K. The melts were cooled under a load, which was chosen to bring six trial glasses near their measured densities. So fast a quench leaves more disorder than a real glass has, and the composition may really crystallise or unmix.", "cell": "Number 4 of 6. One cell's values scatter about the glass's.", "atoms_in_the_cell": {"Ge": 8, "P": 8, "S": 31, "Se": 54}, "structure": {"method": "A learned potential's quench, last relaxed in r²SCAN+rVV10 by our DFT code.", "cubic_cell_side_angstrom": 14.397, "positions_angstrom": {"Ge": [[7.53, 5.51, 2.65], [6.72, 12.4, 5.27], [2.31, 3.37, 5.83], [4.53, 0.94, 14.25], [4.24, 3.92, 12.45], [0.31, 9.28, 4.12], [9.07, 11.27, 12.91], [4.29, 12.01, 6.76]], "P": [[9.61, 11.9, 10.0], [14.1, 6.88, 1.9], [13.82, 1.46, 6.18], [6.56, 6.13, 5.86], [4.8, 3.66, 3.58], [5.48, 12.21, 2.2], [5.93, 10.1, 13.93], [1.83, 9.8, 7.01]], "S": [[12.09, 7.6, 11.19], [4.25, 12.41, 8.98], [10.84, 13.33, 9.42], [12.01, 2.21, 10.07], [10.57, 3.92, 0.03], [14.19, 2.65, 7.85], [5.1, 7.21, 10.2], [13.88, 4.97, 2.89], [0.11, 10.44, 11.31], [0.61, 3.63, 1.89], [10.61, 10.64, 11.44], [4.82, 10.2, 12.09], [5.03, 7.04, 6.61], [5.8, 10.52, 6.03], [7.36, 12.36, 3.1], [5.17, 9.08, 0.99], [10.85, 6.36, 5.3], [4.9, 14.33, 9.15], [14.21, 9.83, 7.55], [13.88, 12.36, 11.37], [8.65, 10.8, 8.69], [7.45, 7.11, 4.24], [5.43, 5.64, 13.28], [5.0, 13.79, 5.58], [13.76, 6.47, 10.85], [5.42, 5.0, 2.06], [9.81, 4.97, 6.37], [3.05, 9.43, 8.47], [7.82, 9.43, 13.29], [13.07, 7.92, 3.38], [10.11, 11.94, 0.4]], "Se": [[8.46, 6.74, 0.86], [1.97, 0.58, 11.88], [12.6, 7.14, 0.11], [8.12, 12.92, 11.57], [10.78, 4.33, 2.19], [12.67, 9.45, 0.1], [10.72, 10.11, 1.4], [3.6, 13.57, 12.98], [13.62, 13.78, 6.94], [11.98, 2.2, 5.15], [3.09, 2.86, 14.28], [9.35, 2.05, 7.56], [2.09, 11.79, 5.96], [6.36, 3.92, 5.29], [11.32, 12.99, 4.18], [1.28, 10.0, 13.19], [1.35, 10.52, 2.37], [7.6, 2.21, 9.22], [10.98, 8.57, 7.97], [2.96, 4.92, 4.2], [1.0, 13.59, 10.28], [3.21, 1.4, 8.98], [14.34, 0.45, 0.02], [12.26, 0.67, 3.36], [13.39, 13.12, 1.39], [2.6, 4.75, 10.95], [1.27, 1.37, 4.94], [10.39, 1.86, 11.53], [0.71, 12.7, 2.96], [4.13, 2.73, 7.2], [8.54, 4.79, 13.98], [12.38, 7.16, 6.7], [8.13, 5.96, 7.47], [6.66, 1.75, 13.62], [6.6, 6.25, 11.48], [8.88, 3.46, 10.72], [10.47, 7.14, 9.76], [6.23, 12.35, 0.04], [6.83, 1.41, 2.39], [4.09, 5.49, 9.23], [13.4, 10.66, 5.63], [0.51, 4.52, 6.9], [11.28, 13.32, 6.55], [5.54, 2.17, 11.54], [13.84, 2.76, 11.16], [13.57, 4.76, 12.3], [4.82, 0.26, 2.21], [8.39, 13.18, 6.76], [3.12, 8.83, 12.37], [8.81, 3.55, 3.16], [1.95, 8.17, 5.41], [1.7, 7.41, 1.53], [8.26, 1.04, 5.81], [13.44, 2.49, 0.6]]}}, "density": {"method": "The volume that VASP's r²SCAN+rVV10 gave after the learned potential's quench.", "known_error": "It was about 4% under the measured density in 32 chalcogenide glasses and films.", "g_per_cm3": 3.39}, "thermal_conductivity": {"method": "Calculated by the harmonic theory of Allen and Feldman, in r²SCAN+rVV10 without spin, by our plane-wave PAW DFT code. That relaxed the cell's atoms again at its volume, to 0.003 eV/Å, and found its force constants by perturbation theory, at 300 eV and Γ. They were interpolated to 4×4×4 wavevectors, with the long-ranged forces of the Born charges. A mode's diffusivity sums its couplings to the others by the heat flux, and we gave that sum's delta function a Gaussian's standard deviation of 0.46 meV, which is four spacings of the lower half of the modes. The modes have Bose–Einstein statistics, and the structure is frozen at every temperature. Anharmonicity, the long free paths of sound waves, any electrons' heat and a film's interfaces are left out.", "known_error": "It usually reads low, and it failed its check on changes. For about 35 chalcogenide glasses and films at room temperature, it gave a median of about 0.75 of the measured value, and 0.6 to 1.15 for eight in ten. Most bulk selenides read about 0.7, as did Ge₂Sb₂Te₅, the best-measured film, while one laboratory's films and two Te-rich glasses mostly read high. It followed the changes among bulk Ge–Ga–Se glasses, but among like tellurides it did worse than assuming none. Other temperatures are unchecked, and many such glasses soften or crystallise below 600 K.", "at_300_k_w_per_m_k": 0.13, "along_x_y_and_z_at_300_k_w_per_m_k": [0.132, 0.118, 0.139], "by_temperature_w_per_m_k": {"100 K": 0.118, "150 K": 0.125, "200 K": 0.128, "250 K": 0.129, "300 K": 0.13, "400 K": 0.131, "500 K": 0.131, "600 K": 0.131}}, "dielectric_response": {"method": "Perturbation theory in r²SCAN+rVV10 by our DFT code, on one shifted k-point, with the ions' part from the harmonic modes at Γ. One soft mode can dominate that part in a cell.", "known_error": "These weren't checked against measurements, and defect levels in a quenched cell's gap can inflate them. In 99 chalcogenide cells the electronic constant was a median 6% above that of a method in VASP, and the static one 9%.", "electronic_dielectric_constant": 6.04, "static_dielectric_constant": 8.66, "mean_born_charges_e": {"Ge": 2.4, "P": 2.19, "S": -0.78, "Se": -0.23}}, "run_times": ["r²SCAN+rVV10 relaxation, perturbation theory with a field and Allen–Feldman sums in our DFT code (101 atoms): 995 s on 16 vCPUs (AMD EPYC)."]}